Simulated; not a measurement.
{"formula": "Hf2Ag", "space_group": "I4/mmm", "property": "surface energy and work function", "of": {"face": "(1 0 3)", "termination": "Hf2Ag, with Hf2Ag at 2.50 Å beneath it as cut"}, "method": {"name": "r²SCAN on a slab", "program": "dft", "known_error": "In our r²SCAN tests, work functions were 0.2 eV too low on average and up to 0.7 (37 faces of 16 crystals), and five elements' mean surface energies within 21% of measurement; compounds' are untested."}, "notes": ["The surface stress is rough: in our test on one face of a metal, it went from 0.8 to 1.9 N/m with the mesh and the thickness.", "The slab is bare and stoichiometric. A learned potential (PET-OMat) chose its cut and starting positions, from which r²SCAN relaxed it. A reconstruction may have been missed, and no other thickness was tried.", "The values leave out spin–orbit coupling."], "values": {"surface_energy_J_per_m2": 1.85, "work_function_eV": 4.13, "tensile_surface_stress_averaged_over_directions_N_per_m": 2.0, "outer_atoms_move_out_from_slab_middle_A": {"Hf": -0.04, "Ag": -0.06}}, "structure": {"cell": {"a": 3.206, "c": 11.943}, "sites": [["Hf", "4e", 0, 0, 0.3353], ["Ag", "2a", 0, 0, 0]], "relaxed_in": "r²SCAN", "starting_structure": "a calculated one from the Materials Project", "slab": {"atoms": 18, "thickness_A": 15.0, "surface_cell": {"a": 3.21, "b": 7.83, "gamma": 101.8}}}, "ground_state": {"method": "r²SCAN", "program": "dft", "energy_above_hull_meV_per_atom": 0, "magnetic_order": "none"}, "notes_on_the_results": {"notes": ["The cut breaks 16.3 Hf–Ag (3.00 Å), 16.3 Hf–Hf (3.05 to 3.21 Å) and 4.1 Ag–Ag (3.21 Å) bonds per nm², for the two new faces together."]}, "run_times": {"this_property": ["The learned potential PET-OMat, first guess at the structure, which DFT may not use (3 atoms): 11 s on 4 vCPUs (AMD EPYC).", "The learned potential PET-OMat, screening and relaxations of candidate slabs, 3 runs (at most 112 atoms): from 36 s (1 face) to 60 s (13 faces) on 16 vCPUs, summing to 2.5 min.", "r²SCAN relaxation in a fixed cell, 5 runs (cell with vacuum): from 16 s (9 atoms, 144 k-points, 4 steps) to 83 s (30 atoms, 36 k-points, 6 steps) on 16 vCPUs (AMD EPYC), summing to 4.2 min.", "r²SCAN single point, 5 runs: from 31 s (3 atoms, 3,179 k-points) to 63 s (6 atoms, 1,785 k-points) on 4 vCPUs (AMD EPYC), summing to 4.0 min.", "r²SCAN single point, 5 runs: from 33 s (6 atoms, 1,683 k-points) to 93 s (15 atoms, 153 k-points, cell with vacuum) on 16 vCPUs (AMD EPYC), summing to 4.9 min.", "Together these used 3.3 vCPU-hours.", "These runs were for 5 cuts of its faces together."]}}